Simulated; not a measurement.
{"case": "Se in place of Si at the interface of NiSi₂(111) on Si(111), type A", "method": "The results below are calculated by density functional theory, and not measured. Each follows the name of its functional. The learned potential PET-MAD relaxed 190 starting structures. From its lowest and displacements of the best, r²SCAN in our DFT code (PAW, 500 eV, Gaussian smearing of 0.1 eV) relaxed 16 to 0.02 eV/Å on a shifted 3×3 k-mesh, and gave the listed sites' values on 6×6. The slab has a dipole correction. Its two ends are held, at the distance that PET-MAD's relaxation or else the clean cell gave, unless r²SCAN's stress across it was over 0.3 GPa and so reset that. HSE06, also in our DFT code, ran on the whole cell at r²SCAN's structures. Its value is its difference from r²SCAN on 4×4, added to r²SCAN's. Taking that on 3×3 instead moves the energies and shifts that are given by up to 0.04 eV. For 4 of HSE06's sites our DFT code warned that a state with a gap or unpaired electrons might lie lower, which wasn't pursued. Band edges are the bulk crystal's in the same functional, placed in the cell by the potential at its atoms. For the lower density, only each region's lowest site, and any undistorted rival of a distorted one, were relaxed again by r²SCAN in a wider cell, with spin where they had it and values on 3×3. The meshes leave a change of under about 0.03 eV between the densities unresolved. A site has spin only where a moment is given. Nothing has spin–orbit coupling.", "check_against_measurements": "This method failed its check against measurements: r²SCAN missed 14 segregation and partition energies at silicides and germanides by 0.46 eV (root mean square), against 0.28 eV for guessing zero, though nearly all of those rest on one study each and about half weren't at equilibrium. Its shifts at the lowest site missed 22 measured changes in the effective barrier, mostly at unknown densities of dopant, by 0.26 eV, against 0.29 eV for guessing no change, and had the right sign for only 11 of the 15 that were 0.1 eV or more. No measurement tested the segregation energy from the semiconductor's interior, which site is lowest, the barriers themselves, or any value in HSE06 or at the lower density.", "numerical_checks": "In 24 cases at contacts, r²SCAN single points in VASP came within 0.08 eV of our DFT code's for one segregation energy each and any shift, and a finer k-mesh moved those by up to 0.04 eV. A longer search found no lower site for that energy but for a form of Se in Si that only a dense sheet can take. A slab thinner by a fifth moved four dopants' energies at one contact by up to 0.07 eV from the semiconductor's interior and 0.13 eV from the metal's.", "limits": "This is one ordered interface at 0 K, with one dopant atom in each cell. It has no steps, dislocations, vacancies, clusters or second phases, which can dominate a real sample, and nothing tests whether so much of the dopant would dissolve.", "interface": "Calculated figures here are r²SCAN's, unless another method is named. NiSi₂ (fluorite type, space group Fm-3m, with a = 5.39 Å before straining) is laid with its (111) face on Si(111), and its [1 0 −1] direction along the semiconductor's [1 0 −1]. The semiconductor has r²SCAN's own lattice, and the contact is strained to fit it, by +1.1% both along that direction and across it. That leaves it under a mean tension of 2.3 GPa, which a relaxed film lacks. That stress lowers a dopant's energy inside the contact by about 0.07 eV for each 5 Å³ that it adds, and does the opposite for one that shrinks the crystal. The Si ends in a plane of 4 Si. The next plane has 4 Si, and the one over it 4 Ni. The bonds from the semiconductor to the contact, up to 1.2 times the sum of the covalent radii, are 4 Si–Si of 2.34 Å. In type A the two crystals have the same orientation. Each Ni atom at the interface has seven Si neighbours. The slab has 29 Å of the semiconductor under 14 Å of the contact. The contact's far face is held on the strained crystal's sites, and is bare. Hydrogen closes every bond of the semiconductor's far face. The learned potential PET-MAD searched over where each crystal ends and how the two lie, with single atoms of Ni and Si added or removed, and r²SCAN relaxed 3 of its lowest structures. The lowest of those was taken. Short anneals with that potential then found no lower arrangement of the same atoms. The search may have missed a lower structure, and kept only abrupt ones, so any mixing or further reaction of the two crystals is left out. The structure wasn't compared with a measured one.", "definitions": "The segregation energy is that of the cell with Se on the lowest site found at the interface, less that with it on the lowest found in one side's interior, both in place of Si. It is negative where the dopant prefers the interface, which reaches from about 4.5 Å under the boundary to 3.4 Å over it. The boundary is the height at which Si, below, meets NiSi₂. The energies in sites count from that lowest site at the interface. Every cell is neutral and has one dopant, so in an interior too the dopants form a sheet. Its carriers can pass to the other side, 1 to 2 nm away, so that reference isn't a bulk crystal's at a set Fermi level. The shift is the doped cell's barrier for electrons less the clean cell's, from the electrostatic potential at the deep atoms of each side, so that it includes any band bending in the first 1 to 2 nm. The barrier for holes changes by as much the other way. A barrier lies between the Fermi level and a band edge of bulk Si, and is negative where the Fermi level is in that band. Se was also tried in place of Ni or as an interstitial, with DFT only where the potential put that near the lowest. Sites that replace different atoms are compared at the chemical potentials that the crystals Si and NiSi₂ set.", "warnings": ["Some of these results are doubtful; see the notes after them."], "dopant_density_in_1e14_per_cm2": 1.95, "segregation_energy_eV": {"from the interior of Si": {"r2SCAN": -0.95, "HSE06": -1.18}, "from the interior of NiSi₂": {"r2SCAN": -1.21, "HSE06": -1.23}}, "electron_barrier_shift_eV": {"r2SCAN": -0.29, "HSE06": -0.38}, "lowest_site_at_the_interface": {"relaxed_in": "r2SCAN", "place": "the first atomic layer of NiSi₂", "sort": "in place of Si", "height_over_the_boundary_A": 0.8, "neighbours": "1 Si at 2.33 Å and 3 Ni at 2.47 Å", "replaces_atom": 73}, "partition_energy_eV": {"inside NiSi₂ less inside Si": {"r2SCAN": 0.25, "HSE06": 0.04}}, "barriers_eV": {"r2SCAN": {"clean": {"for electrons": 0.53, "for holes": 0.25}, "doped": {"for electrons": 0.24, "for holes": 0.54}}, "HSE06": {"clean": {"for electrons": 0.71, "for holes": 0.44}, "doped": {"for electrons": 0.33, "for holes": 0.82}}}, "at_a_lower_density_in_r2SCAN": {"dopant_density_in_1e14_per_cm2": 0.49, "segregation_energy_eV": {"from the interior of Si": -1.11, "from the interior of NiSi₂": -1.21}, "electron_barrier_shift_eV": -0.07, "neighbours_at_the_interface": "1 Si at 2.33 Å and 3 Ni at 2.46 Å"}, "sites": [{"relaxed_in": "r2SCAN", "place": "the interior of Si", "sort": "in place of Si", "height_over_the_boundary_A": -14.6, "neighbours": "4 Si at 2.44 to 2.62 Å", "replaces_atom": 36, "counts_as_the_interface": false, "energy_eV": {"r2SCAN": 0.95, "HSE06": 1.18}, "raises_the_upper_ends_levels_against_the_lowers_by_eV": {"r2SCAN": 0.62}}, {"relaxed_in": "r2SCAN", "place": "the sixth atomic layer of Si", "sort": "in place of Si", "height_over_the_boundary_A": -8.3, "neighbours": "4 Si at 2.45 to 2.59 Å", "replaces_atom": 40, "counts_as_the_interface": false, "energy_eV": {"r2SCAN": 0.9}, "raises_the_upper_ends_levels_against_the_lowers_by_eV": {"r2SCAN": 0.56}}, {"relaxed_in": "r2SCAN", "place": "the third atomic layer of Si", "sort": "in place of Si", "height_over_the_boundary_A": -4.3, "neighbours": "4 Si at 2.50 to 2.57 Å", "replaces_atom": 70, "counts_as_the_interface": true, "energy_eV": {"r2SCAN": 0.73, "HSE06": 0.92}, "electron_barrier_shift_eV": {"r2SCAN": -0.52, "HSE06": -0.68}}, {"relaxed_in": "r2SCAN", "place": "the second atomic layer of Si", "sort": "in place of Si", "height_over_the_boundary_A": -2.0, "neighbours": "4 Si at 2.42 to 2.59 Å", "replaces_atom": 71, "counts_as_the_interface": true, "energy_eV": {"r2SCAN": 0.46}, "electron_barrier_shift_eV": {"r2SCAN": -0.53}}, {"relaxed_in": "r2SCAN", "place": "the first atomic layer of Si", "sort": "in place of Si", "height_over_the_boundary_A": -1.3, "neighbours": "4 Si at 2.51 to 2.56 Å", "replaces_atom": 72, "counts_as_the_interface": true, "energy_eV": {"r2SCAN": 0.38}, "electron_barrier_shift_eV": {"r2SCAN": -0.49}}, {"relaxed_in": "r2SCAN", "place": "the first atomic layer of NiSi₂", "sort": "in place of Si", "height_over_the_boundary_A": 0.8, "neighbours": "1 Si at 2.33 Å and 3 Ni at 2.47 Å", "replaces_atom": 73, "counts_as_the_interface": true, "energy_eV": {"r2SCAN": 0.0, "HSE06": 0.0}, "electron_barrier_shift_eV": {"r2SCAN": -0.29, "HSE06": -0.38}}, {"relaxed_in": "r2SCAN", "place": "the interior of NiSi₂", "sort": "in place of Si", "height_over_the_boundary_A": 7.3, "neighbours": "4 Ni at 2.41 to 2.42 Å", "replaces_atom": 92, "counts_as_the_interface": false, "energy_eV": {"r2SCAN": 1.21, "HSE06": 1.23}}, {"relaxed_in": "r2SCAN", "place": "the interior of NiSi₂", "sort": "in place of Si", "height_over_the_boundary_A": 8.8, "neighbours": "4 Ni at 2.39 to 2.44 Å", "replaces_atom": 115, "counts_as_the_interface": false, "energy_eV": {"r2SCAN": 1.26}}], "change_in_an_electrons_potential_energy": {"about": "In r²SCAN, with the dopant on that lowest site: the median over the other atoms in slices of 4 Å, against the deep atoms of Si.", "height_over_the_boundary_A": [-30, -27, -22, -17, -14, -10, -6, -2, 2, 6, 10, 14], "eV": [0.0, 0.0, 0.0, 0.0, 0.0, 0.0, -0.02, -0.04, 0.23, 0.24, 0.29, 0.28]}, "structures": {"about": "Cartesian positions in Å, both relaxed in r²SCAN. The doped one has the lowest site at the interface, and began from PET-MAD's relaxed structure. Atoms count from 1.", "cell": [[7.6993, 0.0, 0.0], [-3.8496, 6.6678, 0.0], [0.0, 0.0, 59.6805]], "boundary_z": 38.21, "held_atoms": [1, 2, 8, 9, 15, 16, 22, 23, 29, 30, 31, 32, 117, 119, 120, 125, 127, 128, 133, 135, 136, 141, 143, 144], "clean": ["Si -1.917 3.330 7.995", "Si 0.008 4.442 8.755", "Si 0.009 4.441 11.109", "Si 1.934 5.553 11.896", "Si 1.935 5.552 14.252", "Si -3.840 6.664 15.038", "Si -3.839 6.663 17.395", "Si -3.842 6.665 7.995", "Si 1.932 1.108 8.755", "Si 1.934 1.107 11.109", "Si 3.859 2.219 11.896", "Si 3.860 2.219 14.252", "Si -1.915 3.330 15.038", "Si -1.914 3.330 17.395", "Si 1.932 3.331 7.995", "Si 3.857 4.442 8.754", "Si 3.859 4.441 11.109", "Si -1.916 5.553 11.896", "Si -1.915 5.552 14.252", "Si 0.010 6.664 15.038", "Si 0.011 6.664 17.395", "Si 0.008 6.664 7.995", "Si 5.782 1.108 8.755", "Si 5.784 1.107 11.109", "Si 0.009 2.219 11.896", "Si 0.010 2.218 14.252", "Si 1.935 3.330 15.038", "Si 1.936 3.330 17.395", "H -1.917 3.330 6.500", "H -3.842 6.665 6.500", "H 1.932 3.330 6.500", "H 0.008 6.664 6.500", "Si 1.935 1.107 18.181", "Si 1.936 1.107 20.538", "Si 3.861 2.218 21.324", "Si 3.862 2.218 23.681", "Si -1.913 3.329 24.467", "Si -1.912 3.329 26.825", "Si 0.013 4.441 27.611", "Si 0.014 4.440 29.968", "Si 1.938 5.552 30.753", "Si 0.011 4.441 18.181", "Si 0.012 4.441 20.538", "Si 1.936 5.552 21.324", "Si 1.937 5.552 23.681", "Si -3.837 6.663 24.467", "Si -3.837 6.663 26.825", "Si 1.937 1.107 27.610", "Si 1.939 1.106 29.968", "Si 3.863 2.218 30.753", "Si 5.785 1.107 18.181", "Si 5.786 1.107 20.538", "Si 0.011 2.218 21.324", "Si 0.012 2.218 23.681", "Si 1.937 3.329 24.467", "Si 1.938 3.329 26.825", "Si 3.862 4.441 27.610", "Si 3.863 4.440 29.968", "Si -1.912 5.552 30.753", "Si 3.860 4.441 18.181", "Si 3.861 4.441 20.538", "Si -1.914 5.552 21.324", "Si -1.912 5.552 23.681", "Si 0.012 6.663 24.467", "Si 0.013 6.663 26.825", "Si 5.787 1.107 27.610", "Si 5.788 1.106 29.968", "Si 0.013 2.218 30.753", "Si 1.939 5.551 33.111", "Si -3.836 6.663 33.896", "Si -3.832 6.661 36.256", "Si 1.942 1.105 37.035", "Si 1.973 1.087 39.379", "Si 3.864 2.217 33.111", "Si -1.912 3.329 33.896", "Si -1.907 3.327 36.256", "Si 0.017 4.439 37.035", "Si 0.048 4.421 39.379", "Si -1.911 5.551 33.111", "Si 0.013 6.663 33.896", "Si 0.018 6.661 36.256", "Si 5.791 1.105 37.035", "Si 5.822 1.087 39.379", "Si 0.014 2.218 33.111", "Si 1.938 3.329 33.896", "Si 1.943 3.327 36.256", "Si 3.866 4.439 37.035", "Ni -1.877 5.532 40.201", "Si -1.860 5.523 42.435", "Si 1.974 3.309 40.756", "Ni -3.786 6.634 43.185", "Si -3.802 6.644 45.497", "Si 0.060 4.414 43.909", "Ni 0.047 2.198 40.202", "Si 0.064 2.189 42.435", "Si 0.049 6.643 40.756", "Ni -1.861 3.300 43.185", "Si -1.877 3.310 45.497", "Si 1.985 1.080 43.909", "Ni 1.972 5.532 40.202", "Si 1.989 5.523 42.435", "Si -1.876 3.309 40.756", "Ni 0.064 6.634 43.185", "Si 0.048 6.644 45.497", "Si 3.910 4.414 43.909", "Ni 3.897 2.198 40.201", "Si 3.914 2.189 42.435", "Si -3.801 6.642 40.756", "Ni 1.989 3.301 43.185", "Si 1.973 3.310 45.497", "Si 5.835 1.080 43.909", "Si 3.898 4.421 39.379", "Ni 5.818 1.090 46.246", "Si 5.796 1.103 48.575", "Si -1.885 5.537 47.013", "Ni 3.867 2.217 49.332", "Si 3.862 2.220 51.662", "Si -3.835 6.663 50.129", "Ni 1.937 3.331 52.422", "Si 5.787 1.108 53.181", "Ni 3.893 4.424 46.246", "Si 3.871 4.437 48.575", "Si 0.040 2.203 47.013", "Ni 1.942 5.551 49.332", "Si 1.937 5.554 51.662", "Si -1.910 3.330 50.129", "Ni 0.012 6.665 52.422", "Si 3.862 4.442 53.181", "Ni 1.968 1.090 46.246", "Si 1.947 1.103 48.575", "Si 1.964 5.537 47.013", "Ni 0.017 2.217 49.332", "Si 0.013 2.220 51.662", "Si 0.015 6.663 50.129", "Ni -1.912 3.331 52.422", "Si 1.937 1.108 53.181", "Ni 0.044 4.424 46.246", "Si 0.022 4.437 48.575", "Si 3.889 2.203 47.013", "Ni -1.908 5.551 49.332", "Si -1.912 5.554 51.662", "Si 1.940 3.330 50.129", "Ni -3.837 6.665 52.422", "Si 0.012 4.442 53.181"], "doped": ["Si -1.917 3.330 7.840", "Si 0.008 4.442 8.599", "Si 0.013 4.439 10.955", "Si 1.938 5.550 11.744", "Si 1.943 5.548 14.102", "Si -3.832 6.659 14.890", "Si -3.827 6.657 17.248", "Si -3.842 6.665 7.840", "Si 1.932 1.108 8.599", "Si 1.938 1.105 10.955", "Si 3.863 2.216 11.744", "Si 3.868 2.214 14.102", "Si -1.907 3.325 14.890", "Si -1.902 3.323 17.249", "Si 1.932 3.331 7.840", "Si 3.857 4.442 8.599", "Si 3.863 4.439 10.955", "Si -1.911 5.550 11.744", "Si -1.907 5.548 14.102", "Si 0.018 6.659 14.889", "Si 0.023 6.657 17.248", "Si 0.008 6.664 7.840", "Si 5.782 1.108 8.599", "Si 5.788 1.105 10.955", "Si 0.014 2.216 11.744", "Si 0.018 2.214 14.102", "Si 1.943 3.325 14.890", "Si 1.947 3.323 17.248", "H -1.917 3.330 6.345", "H -3.842 6.665 6.345", "H 1.932 3.330 6.345", "H 0.008 6.664 6.345", "Si 1.947 1.100 18.035", "Si 1.952 1.098 20.393", "Si 3.876 2.209 21.182", "Si 3.880 2.206 23.541", "Si -1.893 3.318 24.323", "Si -1.889 3.316 26.679", "Si 0.033 4.425 27.473", "Si 0.035 4.422 29.831", "Si 1.966 5.536 30.590", "Si 0.023 4.434 18.037", "Si 0.027 4.432 20.396", "Si 1.952 5.543 21.185", "Si 1.956 5.541 23.545", "Si -3.817 6.652 24.332", "Si -3.813 6.651 26.692", "Si 1.961 1.094 27.486", "Si 1.965 1.091 29.849", "Si 3.893 2.204 30.633", "Si 5.797 1.100 18.037", "Si 5.801 1.098 20.396", "Si 0.028 2.209 21.182", "Si 0.033 2.206 23.541", "Si 1.957 3.317 24.332", "Si 1.961 3.315 26.692", "Si 3.889 4.425 27.473", "Si 3.896 4.422 29.831", "Si -1.884 5.534 30.633", "Si 3.872 4.434 18.037", "Si 3.876 4.432 20.396", "Si -1.898 5.544 21.182", "Si -1.893 5.542 23.541", "Si 0.031 6.653 24.332", "Si 0.035 6.651 26.692", "Si 5.811 1.097 27.473", "Si 5.815 1.097 29.831", "Si 0.038 2.204 30.635", "Si 1.971 5.533 32.936", "Si -3.820 6.635 33.758", "Si -3.846 6.617 36.119", "Si 1.976 1.086 36.672", "Se 1.989 1.077 39.001", "Si 3.900 2.203 32.997", "Si -1.880 3.312 33.808", "Si -1.876 3.310 36.181", "Si 0.043 4.418 36.986", "Si 0.077 4.418 39.354", "Si -1.879 5.528 32.997", "Si 0.063 6.635 33.755", "Si 0.097 6.616 36.114", "Si 5.824 1.094 36.986", "Si 5.840 1.063 39.354", "Si 0.040 2.202 32.999", "Si 1.971 3.330 33.758", "Si 1.974 3.362 36.119", "Si 3.904 4.417 36.990", "Ni -1.860 5.552 40.147", "Si -1.861 5.563 42.396", "Si 1.991 3.351 40.858", "Ni -3.798 6.629 43.222", "Si -3.812 6.645 45.519", "Si 0.050 4.406 43.911", "Ni 0.096 2.171 40.140", "Si 0.098 2.170 42.389", "Si 0.110 6.608 40.852", "Ni -1.857 3.299 43.060", "Si -1.881 3.313 45.441", "Si 1.989 1.079 43.918", "Ni 1.991 5.522 40.211", "Si 1.989 5.524 42.461", "Si -1.854 3.295 40.644", "Ni 0.076 6.628 43.220", "Si 0.046 6.645 45.518", "Si 3.928 4.405 43.911", "Ni 3.888 2.173 40.146", "Si 3.881 2.171 42.396", "Si -3.827 6.609 40.859", "Ni 1.988 3.315 43.222", "Si 1.967 3.319 45.519", "Si 5.837 1.094 43.911", "Si 3.905 4.416 39.361", "Ni 5.811 1.108 46.245", "Si 5.790 1.112 48.576", "Si -1.889 5.540 47.016", "Ni 3.862 2.219 49.335", "Si 3.862 2.220 51.662", "Si -3.838 6.664 50.131", "Ni 1.937 3.331 52.422", "Si 5.787 1.108 53.181", "Ni 3.902 4.419 46.246", "Si 3.872 4.437 48.574", "Si 0.036 2.206 47.015", "Ni 1.939 5.552 49.317", "Si 1.937 5.554 51.662", "Si -1.911 3.330 50.131", "Ni 0.012 6.665 52.422", "Si 3.862 4.442 53.181", "Ni 1.963 1.093 46.246", "Si 1.941 1.106 48.579", "Si 1.962 5.539 46.997", "Ni 0.016 2.217 49.335", "Si 0.013 2.220 51.662", "Si 0.014 6.664 50.131", "Ni -1.912 3.331 52.422", "Si 1.937 1.108 53.181", "Ni 0.024 4.421 46.244", "Si 0.011 4.437 48.576", "Si 3.885 2.206 47.016", "Ni -1.912 5.555 49.335", "Si -1.912 5.554 51.662", "Si 1.938 3.332 50.131", "Ni -3.837 6.665 52.422", "Si 0.012 4.442 53.181"]}, "notes_on_the_results": {"warnings": ["On some of the other sites r²SCAN's Fermi level reaches a band edge, which limits their shifts.", "A form of the main sites' sort that r²SCAN puts up to 0.2 eV lower was set aside, in which an atom beside Se bonds to one beside its copy in the next cell. Where such forms were tried in a wider cell of bulk-like Si, they didn't survive.", "In r²SCAN the segregation energy from Si changes by −0.16 eV at the lower density, so the main value isn't a lone dopant's."]}, "run_times": ["r²SCAN relaxation in our DFT code, 17 runs (144 atoms): 122 to 363 s each on 16 vCPUs (AMD EPYC).", "search of the dopant's sites with the learned potential PET-MAD (144 atoms): 506 s on 16 vCPUs (AMD EPYC).", "r²SCAN single point in our DFT code, 22 runs (144 atoms): 101 to 412 s each on 16 vCPUs (AMD EPYC).", "HSE06 single point in our DFT code, 10 runs (144 atoms): 217 to 423 s each on 32 vCPUs (AMD EPYC).", "r²SCAN relaxation in our DFT code, 4 runs (576 atoms): 707 to 1,130 s each on 60 vCPUs (Intel Xeon).", "r²SCAN single point in our DFT code, 4 runs (576 atoms): 704 to 1,144 s each on 60 vCPUs (Intel Xeon).", "r²SCAN band edges of a bulk crystal in our DFT code, 2 runs (2 atoms): 5 s each on 16 vCPUs (AMD EPYC).", "HSE06 band edges of a bulk crystal in our DFT code (2 atoms): 7 s on 16 vCPUs (AMD EPYC)."]}